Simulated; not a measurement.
{"formula": "Sr2Au3As", "space_group": "Fmmm", "property": "electric field gradients and quadrupole couplings", "method": {"name": "r²SCAN", "program": "dft", "known_error": "These runs use's own PAW data, which differ from the ground state's."}, "notes": ["The gradients are for atoms at rest. Vzz is the tensor's principal value of largest size. A coupling is the size of eQVzz/h, for the isotope's tabulated quadrupole moment Q (Stone, IAEA, INDC(NDS)-0833, 2021). A site's number counts its element's sites in the structure's order.", "Spin–orbit coupling is left out, which can move the gradients at and beside Au. In our tests it moved some heavy elements' by next to nothing, and Bi's in Bi₂Se₃ by over half."], "caution": "Some of these results are doubtful; see the notes after them.", "structure": {"cell": {"a": 8.099, "b": 9.249, "c": 16.134}, "sites": [["Sr", "8f", 0.25, 0.25, 0.25], ["Sr", "8g", 0.2383, 0, 0], ["Au", "8i", 0, 0, 0.1707], ["Au", "16m", 0, 0.242, 0.4148], ["As", "8i", 0, 0, 0.3345]], "relaxed_in": "r²SCAN", "starting_structure": "a calculated one from the Alexandria database"}, "values": {"sites": {"Sr1": {"Vzz_1e21_V_per_m2": 1.35, "asymmetry": 1.0, "isotope": "87Sr", "quadrupole_coupling_size_MHz": 9.96, "highest_NQR_line_MHz": 1.52}, "Sr2": {"Vzz_1e21_V_per_m2": 1.98, "asymmetry": 0.82, "isotope": "87Sr", "quadrupole_coupling_size_MHz": 14.6, "highest_NQR_line_MHz": 2.29}, "Au1": {"Vzz_1e21_V_per_m2": 36.8, "asymmetry": 0.49, "Vzz_axis": "along a", "isotope": "197Au", "quadrupole_coupling_size_MHz": 486, "highest_NQR_line_MHz": 253}, "Au2": {"Vzz_1e21_V_per_m2": 41.0, "asymmetry": 0.51, "Vzz_axis": "along a", "isotope": "197Au", "quadrupole_coupling_size_MHz": 543, "highest_NQR_line_MHz": 283}, "As": {"Vzz_1e21_V_per_m2": -12.9, "asymmetry": 0.05, "isotope": "75As", "quadrupole_coupling_size_MHz": 97.1, "highest_NQR_line_MHz": 48.6}}}, "ground_state": {"method": "r²SCAN", "program": "dft", "energy_above_hull_meV_per_atom": 36, "magnetic_order": "none"}, "notes_on_the_results": {"notes": ["By Löwdin's projections in the DFT code, Au1's d orbitals hold 9.70 electrons, and dxy + dx²−y² − (dxz + dyz)/2 − dz² is −0.04, with z along the axis of Vzz; Au2's d orbitals hold 9.70 electrons, and dxy + dx²−y² − (dxz + dyz)/2 − dz² is −0.04, with z along the axis of Vzz. These counts move charge from anions to cations, so they compare only between sites with like neighbours, and to about 0.03 electron. A positive imbalance makes Vzz more positive, but uneven p orbitals, which aren't counted, often outweigh it.", "The gradient at Au1 and Au2 is less sure than the known error says. Those of linear gold(I) were 11 to 38% too small, and those of square-planar gold(III) up to 1.9 mm/s off, most of all where the measured one is near zero.", "At Sr1, Sr2 and As, a coarser mesh of k-points may change the gradient by up to a quarter, or by 0.04 × 10²¹ V/m² where it is small.", "Where the asymmetry is near 1, Vzz's sign and axis say little."]}, "run_times": {"this_property": ["r²SCAN single point with electric field gradients (12 atoms, 720 k-points): 3.8 min on 4 vCPUs (Intel Xeon).", "r²SCAN single point with electric field gradients on a coarser k-mesh as a check (12 atoms, 288 k-points): 71 s on 4 vCPUs (Intel Xeon).", "r²SCAN single point (12 atoms, 288 k-points): 27 s on 16 vCPUs (Intel Xeon).", "Together these used 27 vCPU-minutes."]}}